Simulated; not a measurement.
{"material": "HfO2 with V on 12.5% of the cation sites and N on 6.25% of the anion sites, stress-free", "wanted": "its permittivity, stiffness and piezoelectric constants", "series": ["Fluorite oxides with 4 V on cation sites and 4 N on anion sites, in a cell of 32 formula units, stress-free: the host changes", "HfO2 with 4 X on cation sites and 4 N on anion sites, in a cell of 32 formula units, stress-free: the element X changes", "HfO2 with n V on cation sites and n N on anion sites, in a cell of 32 formula units, stress-free: the number n changes"], "method": "Plane-wave PAW DFT in our DFT code, at 0 K, in a neutral periodic cell of 32 formula units, Hf28V4O60N4, with a smooth cutoff centred at 570 eV (510 in HSE06). Structures were searched with the learned potential PET-MAD, and relaxed on the forces of r²SCAN+rVV10. The cations are in one fixed quasi-random arrangement. Vacancies and guest anions are on the lowest sites that a search of each stress-free phase found. The search for the tetragonal phase leans against forms in which Hf and Zr lose their eighth bond, so such a form can lie lower. The cell's edges are relaxed and its angles held, but for the monoclinic one. Values in r²SCAN, PBEsol, LDA and HSE06 are each relaxed again in that functional, on its own lattice. Gaps are between the last filled and the first empty level on four k-points that include Γ, after a search for lower electronic states. Optical permittivities and Born charges are by perturbation theory, on k-points that our DFT code refines. The ions' harmonic response, the stiffness and the Berry phases are by finite differences on the k-point (¼, ¼, ¼), and in HSE06 on those four points.", "definitions": "Permittivities are relative and at fixed strain, stiffnesses are at fixed field, and piezoelectric constants are the proper ones. All are those of one domain, with no part from moving walls, hopping defects or a change of phase. Axes 1, 2 and 3 are x, y and z, which lie along or near each cell's a, b and c. In the polar phase a is the long axis, and c points along the polarisation as counted from the fluorite structure. The tetragonal phase has a cell like the fluorite's, and its fourfold axis is that of its largest shift, which is usually a. d33f is along c, with the plane across it clamped. A mean is a third of the trace. The effective polar frequency is that at which one vibration with all the Born charges' strength would give the ions' part of the permittivity. The shifts are means along axis 3, for a field or a strain along it, and linearity is tested only there. Coordinations are Hoppe's effective ones.", "known_errors": ["Mean errors of r²SCAN+rVV10 against measurements at room temperature, with marks that were set beforehand: monoclinic and polar fluorites' static permittivity, 17% on 4 values (mark 25%); bulk yttria-stabilised zirconia's static permittivity, 21% on 4 values (mark 20%) and 44% on 1 change with doping, which misses; doped tetragonal and cubic films' static permittivity, 41% on 6 values (mark 25%), which misses; yttria-stabilised zirconia's optical permittivity, 9% on 1 value (mark 10%).", "For HfO2 and its alloys alone, the sizes were off by these amounts: static permittivity −31 to +145% (8 values).", "For ZrO2 and its alloys alone, the sizes were off by these amounts: static permittivity −11 to +27% (6 values); optical permittivity +9% (1 value).", "Laboratories differ by up to about half on these permittivities. Stiffnesses, piezoelectric constants, strained films and uncompensated vacancies weren't checked against measurements.", "Against denser k-meshes, in one or two doped cells, the semilocal permittivities, stiffnesses and e33 moved by 0.2% at most, and the shears' e by under 2%, but the one k-point splits tetragonal HfO2's two equal principal values by up to 6%.", "In 16 polar cells VASP, along our DFT code's patterns of shifts, differed on average by 2.9% in the ions' part of ε33, 3.7% in e33 and 0.6% in C33.", "In 3 doped hafnias, the standard deviation between two or three quasi-random arrangements was 0 to 2% in the monoclinic phase's mean static permittivity, 1 to 5% in the polar one's, 18 to 39% in the tetragonal one's and 7 to 43% in e33.", "In 5 doped zirconias, the standard deviation between two or three quasi-random arrangements was 0 to 1% in the monoclinic phase's mean static permittivity, 1 to 10% in the polar one's, 2 to 7% in the tetragonal one's and 3 to 32% in e33."], "doubts": ["Some of these results are doubtful; see the notes after them."], "phases": {"polar orthorhombic (Pca2₁)": {"mean_static_permittivity": {"r²SCAN+rVV10": 25.5, "r²SCAN": 25.9, "PBEsol": 26.7, "LDA": 28.4, "HSE06": 25.5}, "static_permittivity_11_22_33": {"r²SCAN+rVV10": [19.6, 28.2, 28.7], "r²SCAN": [20.0, 28.5, 29.3], "PBEsol": [20.9, 29.7, 29.5], "LDA": [20.8, 31.9, 32.5], "HSE06": [19.6, 27.4, 29.6]}, "mean_optical_permittivity": {"r²SCAN+rVV10": 5.1, "r²SCAN": 5.06, "PBEsol": 5.58, "LDA": 5.64, "HSE06": 4.65}, "e33_C_per_m2": {"r²SCAN+rVV10": -1.99, "r²SCAN": -2.0, "PBEsol": -1.88, "LDA": -2.65, "HSE06": -2.28}, "e31_C_per_m2": {"r²SCAN+rVV10": -2.97, "r²SCAN": -3.01, "PBEsol": -2.68, "LDA": -4.43, "HSE06": -3.45}, "e32_C_per_m2": {"r²SCAN+rVV10": -1.62, "r²SCAN": -1.31, "PBEsol": -1.5, "LDA": -2.97, "HSE06": -1.25}, "e15_C_per_m2": {"r²SCAN+rVV10": -0.51, "r²SCAN": -0.56, "PBEsol": -0.47, "LDA": -0.7, "HSE06": -0.67}, "e24_C_per_m2": {"r²SCAN+rVV10": 0.51, "r²SCAN": 0.47, "PBEsol": 0.58, "LDA": 0.52, "HSE06": 0.31}, "d33_pm_per_V": {"r²SCAN+rVV10": -3.4, "r²SCAN": -4.4, "PBEsol": -3.4, "LDA": -2.8, "HSE06": -6.5}, "d31_pm_per_V": {"r²SCAN+rVV10": -10.5, "r²SCAN": -13.1, "PBEsol": -9.5, "LDA": -31.1, "HSE06": -19.0}, "d32_pm_per_V": {"r²SCAN+rVV10": 0.0, "r²SCAN": 2.1, "PBEsol": 0.1, "LDA": -7.4, "HSE06": 4.3}, "d15_pm_per_V": {"r²SCAN+rVV10": -10.8, "r²SCAN": -13.6, "PBEsol": -10.4, "LDA": -27.5, "HSE06": -19.4}, "d24_pm_per_V": {"r²SCAN+rVV10": 5.8, "r²SCAN": 5.9, "PBEsol": 7.5, "LDA": 0.9, "HSE06": 3.8}, "d33f_pm_per_V": {"r²SCAN+rVV10": -5.38, "r²SCAN": -5.64, "PBEsol": -5.35, "LDA": -8.73, "HSE06": -6.61}, "C11_C22_C33_GPa": {"r²SCAN+rVV10": [263, 384, 369], "r²SCAN": [236, 383, 356], "PBEsol": [262, 367, 350], "LDA": [227, 352, 366], "HSE06": [197, 380, 342]}, "C23_C13_C12_GPa": {"r²SCAN+rVV10": [134, 74, 116], "r²SCAN": [133, 57, 115], "PBEsol": [130, 77, 117], "LDA": [115, 68, 76], "HSE06": [129, 33, 106]}, "C44_C55_C66_GPa": {"r²SCAN+rVV10": [83, 49, 96], "r²SCAN": [81, 42, 90], "PBEsol": [76, 46, 90], "LDA": [81, 44, 103], "HSE06": [82, 35, 88]}, "Hill_bulk_and_shear_moduli_GPa": {"r²SCAN+rVV10": [180, 87], "r²SCAN": [168, 81], "PBEsol": [176, 81], "LDA": [139, 80], "HSE06": [148, 76]}, "gap_eV": {"r²SCAN+rVV10": 2.39, "r²SCAN": 2.42, "PBEsol": 2.1, "LDA": 1.95, "HSE06": 3.87}, "lattice_constants_A": {"r²SCAN+rVV10": [5.29, 4.989, 5.038], "r²SCAN": [5.322, 4.997, 5.055], "PBEsol": [5.284, 4.99, 5.034], "LDA": [5.216, 4.95, 4.989], "HSE06": [5.332, 4.995, 5.062]}, "what_explains_them_in_r²SCAN+rVV10": {"volume_per_cation_site_A3": 33.24, "density_g_per_cm3": 9.707, "by_element": {"V": {"coordination": 4.0, "bond_A": 1.811, "bader_charge_e": 2.2, "mean_born_charge_e": 4.64, "shift_against_O_pm_per_MV_per_cm": 0.61, "shift_against_O_pm_per_percent_of_strain": -0.62}, "Hf": {"coordination": 6.4, "bond_A": 2.117, "bader_charge_e": 2.72, "mean_born_charge_e": 5.32, "shift_against_O_pm_per_MV_per_cm": 1.03, "shift_against_O_pm_per_percent_of_strain": -1.4}, "O": {"coordination": 3.1, "bond_A": 2.092, "bader_charge_e": -1.34, "mean_born_charge_e": -2.63}, "N": {"coordination": 1.0, "bond_A": 1.648, "bader_charge_e": -1.22, "mean_born_charge_e": -2.34, "shift_against_O_pm_per_MV_per_cm": 0.09, "shift_against_O_pm_per_percent_of_strain": -0.14}}, "largest_shear_stress_that_the_held_shape_leaves_GPa": 0.4, "anions'_mean_polar_shift_A": 0.183, "vacancies'_and_guest_anions'_sites": [{"what": "N", "bonded_sites": ["Hf", "Hf", "V"], "nearest_dopant_A": 2.0}, {"what": "N", "bonded_sites": ["Hf", "Hf", "V", "V"], "nearest_dopant_A": 2.1}, {"what": "N", "bonded_sites": ["Hf", "Hf", "V"], "nearest_dopant_A": 2.1}, {"what": "N", "bonded_sites": ["Hf", "Hf", "V"], "nearest_dopant_A": 2.0}], "effective_polar_frequency_per_cm": 290, "ions'_part_of_the_permittivity_33": {"linear": 23.6, "between fields of ±1 MV/cm": 23.7}, "with_the_ions_clamped": {"e33_C_per_m2": 0.51, "C33_GPa": 456}, "ions'_part_of_e33_C_per_m2": {"linear": -2.5, "between strains of ±0.5%": -2.5}}}, "tetragonal (P4₂/nmc)": {"mean_static_permittivity": {"r²SCAN+rVV10": 34.3, "r²SCAN": 35.6, "PBEsol": 34.6, "LDA": 31.7, "HSE06": 34.8}, "static_permittivity's_principal_values": {"r²SCAN+rVV10": [19.4, 38.6, 44.8], "r²SCAN": [19.5, 40.7, 46.6], "PBEsol": [20.6, 38.4, 44.8], "LDA": [20.0, 35.5, 39.7], "HSE06": [19.5, 37.4, 47.4]}, "mean_optical_permittivity": {"r²SCAN+rVV10": 5.17, "r²SCAN": 5.13, "PBEsol": 5.66, "LDA": 5.72, "HSE06": 4.72}, "Hill_bulk_and_shear_moduli_GPa": {"r²SCAN+rVV10": [187, 54]}, "gap_eV": {"r²SCAN+rVV10": 2.45, "r²SCAN": 2.47, "PBEsol": 2.15, "LDA": 2.13, "HSE06": 3.84}, "lattice_constants_A": {"r²SCAN+rVV10": [5.234, 5.023, 5.027], "r²SCAN": [5.264, 5.035, 5.038], "PBEsol": [5.226, 5.026, 5.026], "LDA": [5.162, 4.985, 4.986], "HSE06": [5.268, 5.036, 5.04]}, "share_of_Hf_and_Zr_with_eight_bonds_of_those_that_vacancies_allow": {"r²SCAN+rVV10": 0.43, "r²SCAN": 0.39, "PBEsol": 0.39, "LDA": 0.43, "HSE06": 0.39}, "what_explains_them_in_r²SCAN+rVV10": {"volume_per_cation_site_A3": 33.04, "density_g_per_cm3": 9.765, "by_element": {"V": {"coordination": 4.1, "bond_A": 1.803, "bader_charge_e": 2.21, "mean_born_charge_e": 4.87, "shift_against_O_pm_per_MV_per_cm": 0.82}, "Hf": {"coordination": 6.3, "bond_A": 2.12, "bader_charge_e": 2.73, "mean_born_charge_e": 5.35, "shift_against_O_pm_per_MV_per_cm": 1.53}, "O": {"coordination": 3.1, "bond_A": 2.085, "bader_charge_e": -1.34, "mean_born_charge_e": -2.65}, "N": {"coordination": 1.1, "bond_A": 1.696, "bader_charge_e": -1.28, "mean_born_charge_e": -2.52, "shift_against_O_pm_per_MV_per_cm": 0.08}}, "largest_shear_stress_that_the_held_shape_leaves_GPa": 1.9, "anions'_mean_tetragonal_shift_along_a_b_c_A": [0.37, 0.0, 0.04], "vacancies'_and_guest_anions'_sites": [{"what": "N", "bonded_sites": ["Hf", "Hf", "Hf", "V"], "nearest_dopant_A": 2.1}, {"what": "N", "bonded_sites": ["Hf", "Hf", "V", "V"], "nearest_dopant_A": 2.1}, {"what": "N", "bonded_sites": ["Hf", "Hf", "Hf", "V"], "nearest_dopant_A": 2.1}, {"what": "N", "bonded_sites": ["Hf", "Hf", "Hf", "V"], "nearest_dopant_A": 2.1}], "effective_polar_frequency_per_cm": 247, "ions'_part_of_the_permittivity_33": {"linear": 36.2, "between fields of ±1 MV/cm": 36.3}}}, "monoclinic (P2₁/c)": {"mean_static_permittivity": {"r²SCAN+rVV10": 21.2, "r²SCAN": 20.4, "PBEsol": 20.7, "LDA": 19.8, "HSE06": 18.9}, "static_permittivity's_principal_values": {"r²SCAN+rVV10": [18.4, 20.9, 24.2], "r²SCAN": [17.9, 21.0, 22.3], "PBEsol": [16.7, 22.1, 23.2], "LDA": [15.5, 21.3, 22.5], "HSE06": [16.8, 19.5, 20.6]}, "mean_optical_permittivity": {"r²SCAN+rVV10": 5.03, "r²SCAN": 4.98, "PBEsol": 5.49, "LDA": 5.56, "HSE06": 4.56}, "Hill_bulk_and_shear_moduli_GPa": {"r²SCAN+rVV10": [170, 81]}, "gap_eV": {"r²SCAN+rVV10": 2.12, "r²SCAN": 2.16, "PBEsol": 1.92, "LDA": 1.97, "HSE06": 3.6}, "lattice_constants_A": {"r²SCAN+rVV10": [5.283, 5.074, 5.126], "r²SCAN": [5.312, 5.098, 5.129], "PBEsol": [5.271, 5.069, 5.135], "LDA": [5.201, 5.014, 5.107], "HSE06": [5.315, 5.109, 5.124]}, "what_explains_them_in_r²SCAN+rVV10": {"angles_deg": [90.0, 90.0, 99.1], "volume_per_cation_site_A3": 33.92, "density_g_per_cm3": 9.512, "by_element": {"V": {"coordination": 3.6, "bond_A": 1.8, "bader_charge_e": 2.19, "mean_born_charge_e": 4.68, "shift_against_O_pm_per_MV_per_cm": 1.01}, "Hf": {"coordination": 6.6, "bond_A": 2.121, "bader_charge_e": 2.72, "mean_born_charge_e": 5.24, "shift_against_O_pm_per_MV_per_cm": 0.61}, "O": {"coordination": 3.3, "bond_A": 2.103, "bader_charge_e": -1.33, "mean_born_charge_e": -2.61}, "N": {"coordination": 1.0, "bond_A": 1.638, "bader_charge_e": -1.18, "mean_born_charge_e": -2.28, "shift_against_O_pm_per_MV_per_cm": 0.34}}, "largest_shear_stress_that_the_held_shape_leaves_GPa": 0.3, "vacancies'_and_guest_anions'_sites": [{"what": "N", "bonded_sites": ["Hf", "Hf", "V"], "nearest_dopant_A": 2.0}, {"what": "N", "bonded_sites": ["Hf", "Hf", "V"], "nearest_dopant_A": 2.0}, {"what": "N", "bonded_sites": ["Hf", "Hf", "V"], "nearest_dopant_A": 2.1}, {"what": "N", "bonded_sites": ["Hf", "Hf", "V"], "nearest_dopant_A": 2.1}], "effective_polar_frequency_per_cm": 322, "ions'_part_of_the_permittivity_33": {"linear": 18.0, "between fields of ±1 MV/cm": 18.1}}}}, "changes": {"from": "HfO2, stress-free", "the polar phase's mean static permittivity": {"r²SCAN+rVV10": 4.6, "r²SCAN": 4.3, "PBEsol": 4.4, "LDA": 7.3, "HSE06": 4.7, "methods_agree_on_the_sign": "yes"}, "the polar phase's e33, in C/m²": {"r²SCAN+rVV10": -0.59, "r²SCAN": -0.73, "PBEsol": -0.54, "LDA": -1.18, "HSE06": -0.98, "methods_agree_on_the_sign": "yes"}, "the polar phase's d33 with its plane clamped, in pm/V": {"r²SCAN+rVV10": -1.96, "r²SCAN": -2.54, "PBEsol": -1.93, "LDA": -5.09, "HSE06": -3.5, "methods_agree_on_the_sign": "yes"}, "the tetragonal phase's mean static permittivity": {"r²SCAN+rVV10": -45.3, "r²SCAN": -86.5, "PBEsol": -50.8, "LDA": -24.5, "HSE06": -46.5, "methods_agree_on_the_sign": "yes"}, "the monoclinic phase's mean static permittivity": {"r²SCAN+rVV10": 3.9, "r²SCAN": 2.8, "PBEsol": 2.5, "LDA": 2.3, "HSE06": 1.9, "methods_agree_on_the_sign": "yes"}}, "r²SCAN+rVV10_structure_of_the_polar_phase": {"cell_A": [[10.581, 0.0, 0.0], [0.0, 9.977, 0.0], [0.0, 0.0, 10.076]], "fractional_positions": {"V": "0.9725 0.0105 0.9963; 0.7812 0.5099 0.7400; 0.4837 0.4923 0.4810; 0.5374 0.2259 0.2292", "Hf": "0.9791 0.9912 0.5065; 0.0129 0.7661 0.7648; 0.0196 0.7651 0.2535; 0.9843 0.4925 0.9994; 0.9939 0.5012 0.4998; 0.0148 0.2596 0.7525; 0.0071 0.2560 0.2515; 0.7564 0.9847 0.7521; 0.7682 0.9931 0.2440; 0.7233 0.7410 0.9874; 0.7347 0.7578 0.4987; 0.7667 0.4970 0.2551; 0.7364 0.2661 0.9987; 0.7430 0.2667 0.5138; 0.4847 0.9768 0.9864; 0.4912 0.0035 0.5003; 0.4946 0.7328 0.7265; 0.5194 0.7586 0.2527; 0.4763 0.4802 0.0227; 0.5206 0.2648 0.7558; 0.2688 0.0027 0.7509; 0.2719 0.9938 0.2485; 0.2356 0.7520 0.0067; 0.2329 0.7676 0.5091; 0.2695 0.4971 0.7582; 0.2592 0.4881 0.2605; 0.2337 0.2519 0.0037; 0.2266 0.2538 0.4942", "O": "0.8478 0.8494 0.8744; 0.8838 0.8533 0.6275; 0.8628 0.8572 0.3748; 0.9110 0.8836 0.1272; 0.9293 0.5915 0.8224; 0.8181 0.5889 0.5767; 0.9307 0.5970 0.3290; 0.8188 0.5930 0.0775; 0.8559 0.3642 0.8685; 0.9089 0.3582 0.6152; 0.8596 0.3583 0.3721; 0.8872 0.3561 0.1213; 0.9273 0.0907 0.8329; 0.8189 0.0942 0.5862; 0.9241 0.0960 0.3347; 0.8131 0.0951 0.0718; 0.5967 0.8632 0.8633; 0.6338 0.8874 0.6191; 0.6158 0.9035 0.3692; 0.6474 0.8824 0.1157; 0.5636 0.6470 0.5540; 0.6860 0.6658 0.3211; 0.5700 0.6438 0.0834; 0.5935 0.3711 0.9083; 0.6801 0.3763 0.6744; 0.6360 0.3805 0.1521; 0.6757 0.1417 0.8408; 0.5772 0.1625 0.5819; 0.6791 0.1671 0.3258; 0.3471 0.8603 0.8736; 0.3893 0.8763 0.6240; 0.3674 0.8643 0.3763; 0.3995 0.8522 0.1218; 0.4256 0.5967 0.8536; 0.3283 0.6324 0.6170; 0.4304 0.5943 0.3292; 0.3130 0.5851 0.0885; 0.3558 0.3551 0.8835; 0.4262 0.3995 0.6375; 0.3457 0.3850 0.4082; 0.3890 0.3416 0.1499; 0.4324 0.0955 0.8262; 0.3274 0.1085 0.5786; 0.4341 0.1143 0.3254; 0.3160 0.0827 0.0681; 0.0918 0.8969 0.9059; 0.1343 0.8968 0.6428; 0.1132 0.8986 0.3880; 0.1625 0.8662 0.1512; 0.1705 0.6558 0.8374; 0.0701 0.6626 0.5863; 0.1780 0.6505 0.3470; 0.0665 0.6511 0.0848; 0.1092 0.3918 0.8779; 0.1536 0.3938 0.6265; 0.1035 0.3870 0.3748; 0.1349 0.3816 0.1281; 0.1800 0.1614 0.8236; 0.0697 0.1535 0.5785; 0.1789 0.1577 0.3183", "N": "0.6811 0.6200 0.8050; 0.6075 0.4155 0.4189; 0.5647 0.1424 0.0939; 0.0583 0.1282 0.0686"}}, "notes_on_the_results": {"doubts": ["In every method the tetragonal cell has distorted with the cell's own period, and only 39 to 43% of the Hf and Zr that could have eight bonds keep them. That can halve its permittivity."]}, "run_times": ["one phase's search with PET-MAD, and its r²SCAN+rVV10 relaxations in our DFT code, 6 runs (96 atoms): 1,241 to 7,748 s each on 8 vCPUs (AMD EPYC, Intel Xeon).", "r²SCAN+rVV10 relaxations and responses to fields and strains, for 3 phases, in our DFT code (96 atoms): 8,655 s on 8 vCPUs (Intel Xeon).", "the phases relaxed again in r²SCAN, in our DFT code, with steps from PET-MAD (96 atoms): 609 s on 8 vCPUs (Intel Xeon).", "r²SCAN relaxations and responses to fields and strains, for 3 phases, in our DFT code (96 atoms): 5,719 s on 16 vCPUs (Intel Xeon).", "the phases relaxed again in PBEsol, in our DFT code, with steps from PET-MAD (96 atoms): 514 s on 8 vCPUs (Intel Xeon).", "PBEsol relaxations and responses to fields and strains, for 3 phases, in our DFT code (96 atoms): 2,803 s on 16 vCPUs (Intel Xeon).", "the phases relaxed again in LDA, in our DFT code, with steps from PET-MAD (96 atoms): 200 s on 8 vCPUs (AMD EPYC).", "LDA relaxations and responses to fields and strains, for 3 phases, in our DFT code (96 atoms): 2,111 s on 16 vCPUs (Intel Xeon).", "HSE06 relaxations and responses to fields and strains, for 3 phases, in our DFT code (96 atoms): 569 s on one H100."]}